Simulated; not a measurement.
{"formula": "CaMg7Ni5", "space_group": "Imm2", "property": "Bader charges", "method": {"name": "r²SCAN, with Bader's analysis of the density", "program": "our DFT code", "known_error": "In our tests on over 100 crystals, our DFT code's and VASP's mean charges of an element differed by 0.01 e in the median, and by about 0.3 e at most, in perchlorates, where our DFT code's match a calculation with all the electrons."}, "notes": ["Sites are numbered by element in the order of the structure's list, and are given only where an element's atoms differ by 0.05 e or more.", "A Bader charge is not an oxidation state: in a salt it's usually smaller, and in an alloy it also counts how the atoms share the space.", "Our own script averages the atoms' charges, and gives any maximum of the density on a bond between two like atoms of a non-metal or metalloid to those atoms.", "Electrons between the atoms, as in an electride, count as an atom's unless the density has a maximum there."], "structure": {"cell": {"a": 5.268, "b": 9.012, "c": 9.054}, "sites": [["Ca", "2a", 0, 0, 0], ["Mg", "2a", 0, 0, 0.3197], ["Mg", "2a", 0, 0, 0.6499], ["Mg", "2b", 0, 0.5, 0.245], ["Mg", "4d", 0, 0.2945, 0.4851], ["Mg", "4d", 0, 0.3405, 0.9581], ["Ni", "2b", 0, 0.5, 0.7056], ["Ni", "8e", 0.2421, 0.243, 0.2227]], "relaxed_in": "r²SCAN", "starting_structure": "a calculated one from the Alexandria database"}, "values": {"mean_charges_e": {"Ca": 1.27, "Mg": 1.34, "Ni": -2.14}, "charges_of_unlike_sites_e": {"Mg1": 1.41, "Mg2": 1.2, "Mg3": 1.3, "Mg4": 1.37, "Mg5": 1.38, "Ni1": -1.47, "Ni2": -2.3}, "mean_basin_volumes_Å3": {"Ca": 14.4, "Mg": 7.9, "Ni": 29.1}}, "ground_state": {"method": "r²SCAN", "program": "our DFT code", "energy_above_hull_meV_per_atom": 72, "magnetic_order": "none"}, "run_times": {"this_property": ["Our DFT code, r²SCAN single point with Bader charges (13 atoms, 500 k-points): 26 s on 16 vCPUs (AMD EPYC)."]}}